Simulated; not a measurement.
{"formula": "PbNbF7", "space_group": "P2_1/m", "property": "band gap", "method": {"name": "HSE06, without phonons or spin–orbit coupling, but for the values that name the coupling", "program": "dft", "known_error": "We have no test on such crystals, and in our tests on other compounds of early transition metals HSE06 was usually wider than the measured gap, mostly an edge of absorption, by 0.4 to 1.0 eV."}, "notes": ["The change that spin–orbit coupling makes to the gap is from HSE06 made self-consistent with it.", "In our tests on five halides of Tl or Pb, HSE06's gap with the coupling was 0.4 to 1.0 eV narrower than the measured one.", "Coordinates of k are in the reciprocal axes of the conventional cell."], "values": {"band_gap_eV": 5.86, "gap_type": "indirect", "valence_top_at": "zone-boundary point k = (0, 0, 0.5)", "conduction_bottom_at": "zone-boundary point k = (0.5, 0, −0.5)", "least_direct_gap_eV": 5.99, "least_direct_gap_at": "zone-boundary point k = (0, 0, 0.5)", "band_gap_with_spin_orbit_eV": 5.73, "least_direct_gap_with_spin_orbit_eV": 5.93}, "structure": {"cell": {"a": 4.896, "b": 7.315, "c": 6.802, "beta": 93.96}, "sites": [["Pb", "2e", 0.0117, 0.25, 0.3235], ["Nb", "2e", 0.4637, 0.25, 0.7855], ["F", "2e", 0.1615, 0.25, 0.948], ["F", "2e", 0.5926, 0.25, 0.5121], ["F", "2e", 0.6391, 0.25, 0.0543], ["F", "4f", 0.1943, 0.0774, 0.6396], ["F", "4f", 0.3293, 0.5301, 0.2101]], "relaxed_in": "r²SCAN", "starting_structure": "a calculated one from the Open Quantum Materials Database"}, "ground_state": {"method": "r²SCAN", "program": "dft", "energy_above_hull_meV_per_atom": 0, "band_gap_eV": 4.77, "band_gap_with_spin_orbit_eV": 4.66, "magnetic_order": "none"}, "run_times": {"this_property": ["HSE06 single point with band energies, 2 runs (18 atoms): 7 s (16 k-points, bands at 2 k-points) and 12 s (24 k-points, bands at 4 k-points) on 16 vCPUs.", "HSE06+SOC single point with band energies (18 atoms, 16 k-points, bands at 2 k-points): 50 s on 16 vCPUs (AMD EPYC).", "Together these used 18 vCPU-minutes."]}}